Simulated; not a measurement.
{"property": "core-level binding energies and their shifts (XPS)", "molecule": "Ge(OEt)4", "molecule_name": "tetraethoxygermane", "structure_from": "One conformer of a single free molecule, which r²SCAN+rVV10 in our DFT code relaxed from the learned potential OrbMol's. Some such vapours are largely dimers, and some of these compounds may never have been made.", "series": ["Core levels of compounds of Ge, as free molecules, changing the ligands", "Core levels of the compounds M(OEt)4, as free molecules, changing the central atom M"], "definition": "A binding energy is the energy that takes one electron out of that atom's core shell, with the other electrons relaxed and the nuclei held, as in the main line of an X-ray photoelectron spectrum (XPS). It counts from the vacuum level. A shift is this line less the other, so that a positive one is a higher binding energy. Its initial-state part is the change in the depth of the shell's Kohn–Sham level without a hole, and its final-state part is the rest, which is negative where the hole is better screened. Satellites, multiplets and vibrations are left out.", "method": "Plane-wave PAW DFT in VASP 6.6.1, in r²SCAN, HSE06, RPBE and PBEsol, all on that one structure, with a cutoff of 450 eV, real-space projectors, Gaussian smearing of 0.05 eV and a cube 18 Å wide, with the Coulomb kernel cut off. The PAW files are Ge_d, C, O and H. Each energy is the difference of two self-consistent total energies, with and without the hole (ΔSCF). The hole is spherical and has no spin, and the rest of the core is frozen. The runs have no spin. The electron leaves the molecule. With a hole the bands' fillings are held, with few or no empty bands, so VASP's warnings of too few bands and of their order are expected. The energy is minimised until a step gains under 3 meV, or for at most 40 steps (twice, if those still gain over 30), in PBEsol from the ground state's orbitals, and then in each other functional from the last one's. That aims at the state which grows out of the ground state, though where the hole pulls an empty level down, electrons can drift into it. Ge's 3d shell is in the valence, so a hole in its 3p shell stands in for one in 3d. Charges are Bader's, from critic2, and count the hole's own. They're only a rough guide to a shift, since a hole makes its atom's basin swell, and the border between two atoms of one element moves easily.", "scale": "The calculation gives only differences, so each functional is made to match one measured line of each element, which no shift depends on: Ge 3d5/2 at 36.85 eV in GeH4 gas (our estimate from the unresolved doublet's 36.9 eV in Perry and Jolly, 1973, on a later calibration); C 1s at 290.84 eV in CH4 gas (as given by Wang and Chong, 2025); O 1s at 539.9 eV in H2O gas (as given by Ozaki et al., 2016).", "known_errors": "Our lab check was on free molecules. r²SCAN missed 90 measured shifts between two gases or two atoms of one by 0.14 eV on average, or 7% of their mean size (HSE06 by 0.16 eV, RPBE by 0.21 eV and PBEsol by 0.17 eV), and by 0.8 at most, and had the right sign in 86 of the 86 of 0.2 eV or more. That met our own marks. On the molecules by which we chose the PAW files, r²SCAN's shifts differed on average from those of all-electron PySCF, whose whole core relaxes, by 0.04 eV for Ge (1%; 5 molecules; 0.10 eV in the final-state part alone), 0.05 eV for C (1%; 10 molecules; 0.03 eV in the final-state part alone) and 0.03 eV for O (2%; 8 molecules; 0.05 eV in the final-state part alone). A line also depends on its structure: bonds 0.02 Å shorter moved one molecule's Hf 4f by 0.22 eV.", "lines": [{"line": "Ge 3d5/2", "atom": "Ge1", "which_is": "Ge bonded to 4 O", "atoms_like_it_with_itself": 1, "bond_lengths_ang": {"O": [1.76, 1.76, 1.76, 1.76]}, "binding_energy_eV": {"r²SCAN": 37.07, "HSE06": 37.22, "RPBE": 36.96, "PBEsol": 37.0}, "shifts": [{"from": "free GeH4's Ge bonded to 4 H", "eV": {"r²SCAN": 0.22, "HSE06": 0.37, "RPBE": 0.11, "PBEsol": 0.15}, "initial-state_part_in_r²SCAN_eV": 0.77, "final-state_part_in_r²SCAN_eV": -0.55}], "in_r²SCAN": {"bader_charge_without_and_with_the_hole_e": [2.42, 2.68]}}, {"line": "C 1s", "atom": "C2", "which_is": "C bonded to 3 H and C", "atoms_like_it_with_itself": 4, "bond_lengths_ang": {"H": [1.09, 1.09, 1.09], "C": [1.51]}, "binding_energy_eV": {"r²SCAN": 290.43, "HSE06": 290.46, "RPBE": 290.38, "PBEsol": 290.44}, "shifts": [{"from": "free CH4's C bonded to 4 H", "eV": {"r²SCAN": -0.41, "HSE06": -0.38, "RPBE": -0.46, "PBEsol": -0.4}, "initial-state_part_in_r²SCAN_eV": 0.26, "final-state_part_in_r²SCAN_eV": -0.67}], "in_r²SCAN": {"bader_charge_without_and_with_the_hole_e": [0.01, -1.1]}}, {"line": "C 1s", "atom": "C3", "which_is": "C bonded to 2 H, O and C", "atoms_like_it_with_itself": 4, "bond_lengths_ang": {"H": [1.09, 1.09], "O": [1.43], "C": [1.51]}, "binding_energy_eV": {"r²SCAN": 291.91, "HSE06": 291.96, "RPBE": 291.79, "PBEsol": 291.9}, "shifts": [{"from": "free CH4's C bonded to 4 H", "eV": {"r²SCAN": 1.07, "HSE06": 1.12, "RPBE": 0.95, "PBEsol": 1.07}, "initial-state_part_in_r²SCAN_eV": 1.85, "final-state_part_in_r²SCAN_eV": -0.78}], "in_r²SCAN": {"bader_charge_without_and_with_the_hole_e": [0.56, -0.56]}}, {"line": "O 1s", "atom": "O4", "which_is": "O bonded to C and Ge", "atoms_like_it_with_itself": 4, "bond_lengths_ang": {"C": [1.43], "Ge": [1.76]}, "binding_energy_eV": {"r²SCAN": 537.37, "HSE06": 537.39, "RPBE": 537.25, "PBEsol": 537.48}, "shifts": [{"from": "free H2O's O bonded to 2 H", "eV": {"r²SCAN": -2.53, "HSE06": -2.51, "RPBE": -2.65, "PBEsol": -2.42}, "initial-state_part_in_r²SCAN_eV": -0.19, "final-state_part_in_r²SCAN_eV": -2.34}], "in_r²SCAN": {"bader_charge_without_and_with_the_hole_e": [-1.2, -0.69]}}], "agreement_of_the_functionals": {"shifts_whose_sign_they_agree_on": 4, "shifts_whose_sign_they_disagree_on": 0, "their_mean_span": "0.19 eV, or 18% of the shifts' mean size"}, "structure": {"about": "In Å. The atoms with lines are numbered.", "atoms": ["Ge1 0.00 0.00 0.00", "C2 2.01 -1.15 2.37", "C3 2.45 -0.84 0.96", "O4 1.70 0.24 0.39", "C -2.29 -1.68 -1.71", "C -1.40 -2.29 -0.66", "O -0.12 -1.65 -0.60", "H -2.52 -0.63 -1.48", "H -1.81 -1.72 -2.69", "H -3.24 -2.22 -1.77", "H -1.88 -2.24 0.33", "H -1.19 -3.33 -0.89", "C 0.76 0.68 -3.16", "C 0.54 1.72 -2.09", "O -0.42 1.30 -1.11", "H 1.45 1.06 -3.92", "H -0.18 0.42 -3.64", "H 1.19 -0.23 -2.73", "H 1.48 1.98 -1.60", "H 0.12 2.64 -2.52", "H 0.97 -1.50 2.39", "H 2.08 -0.27 3.01", "H 2.63 -1.94 2.80", "H 3.49 -0.50 0.95", "H 2.37 -1.73 0.33", "C -0.48 2.15 2.48", "C -1.59 1.40 1.77", "O -1.16 0.11 1.31", "H -0.10 1.56 3.32", "H -0.85 3.10 2.87", "H 0.35 2.36 1.80", "H -2.42 1.20 2.46", "H -1.97 1.98 0.93"]}, "run_times": ["the ground state of a molecule in VASP, in PBEsol and then RPBE and then r²SCAN and then HSE06 (33 atoms): 340 s on 16 vCPUs (AMD EPYC).", "a core hole of a molecule in VASP, in PBEsol and then RPBE and then r²SCAN and then HSE06, 4 runs (33 atoms): 236 to 303 s each on 16 vCPUs (AMD EPYC, Intel Xeon)."]}